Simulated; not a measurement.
{"formula": "Pd5AgAs2", "space_group": "Immm", "property": "Bader charges", "method": {"name": "r²SCAN, with Bader's analysis of the density", "program": "our DFT code", "known_error": "In our tests on over 100 crystals, our DFT code's and VASP's mean charges of an element differed by 0.01 e in the median, and by about 0.3 e at most, in perchlorates, where our DFT code's match a calculation with all the electrons."}, "notes": ["A Bader charge is not an oxidation state: in a salt it's usually smaller, and in an alloy it also counts how the atoms share the space.", "Our own script averages the atoms' charges, and gives any maximum of the density on a bond between two like atoms of a non-metal or metalloid to those atoms.", "Electrons between the atoms, as in an electride, count as an atom's unless the density has a maximum there."], "caution": "The crystal's structure or ground state is in some doubt; see the notes after the results.", "values": {"mean_charges_e": {"Pd": -0.09, "Ag": 0.07, "As": 0.18}, "mean_basin_volumes_Å3": {"Pd": 16.7, "Ag": 18.1, "As": 15.4}}, "structure": {"cell": {"a": 3.74, "b": 6.003, "c": 11.81}, "sites": [["Pd", "2a", 0, 0, 0], ["Pd", "8l", 0, 0.2528, 0.3678], ["Ag", "2d", 0.5, 0, 0.5], ["As", "4i", 0, 0, 0.2061]], "relaxed_in": "r²SCAN", "starting_structure": "a calculated one from the Alexandria database"}, "ground_state": {"method": "r²SCAN", "program": "our DFT code", "energy_above_hull_meV_per_atom": 60, "magnetic_order": "none"}, "notes_on_the_results": {"notes": ["The remaining notes are on the crystal's structure and ground state.", "The crystal's relaxation moved far from the starting structure."]}, "run_times": {"this_property": ["Our DFT code, r²SCAN single point with Bader charges (8 atoms, 648 k-points): 33 s on 4 vCPUs (AMD EPYC)."]}}